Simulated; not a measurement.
{"formula": "Pd4Au3Ga", "space_group": "I4/mmm", "property": "relaxed structure and formation energy", "method": {"name": "r²SCAN", "program": "dft", "known_error": "On alloys and other crystals with few anions or none in our tests, it missed measured formation enthalpies by 0.05 eV per atom and volumes by 1.5% on average. Its competing phases and elements may have used any of our builds. Put on one zero, their energies agreed within 0.13 meV per atom in nine of ten, but about one magnetic run in fifty ended in another state."}, "notes": ["A learned potential took the relaxation's first steps, and DFT finished it. No distortion of lower symmetry was looked for, except any that an order of spins or orbitals brings, so the crystal may be unstable against one.", "The values with spin–orbit coupling rest on a further run, with no atom moved. All the others leave it out.", "The hull is built from a list of measured and predicted phases of these elements, in the same method. Most of those were relaxed by a learned potential and then loosely by DFT, which in a few left the potential's cell as it was.", "In our tests the cohesive energies of 22 transition metals missed by 0.4 eV per atom on average, and a compound carries its elements' errors in proportion.", "The states at the Fermi level are averaged over about 0.1 eV.", "A label such as Au1 counts that element's sites, in the structure's order.", "The formation energy is relative to fcc Pd (ferromagnetic in r²SCAN, unlike the real metal; the moments lower that metal by about 10 meV per Pd atom), fcc Au and α-Ga.", "Our list of phases has no other structure of this formula, so none was compared."], "values": {"formation_energy_eV_per_atom": -0.294, "energy_above_hull_meV_per_atom": 15, "cohesive_energy_eV_per_atom": 3.98, "band_gap_eV": 0.0, "states_at_fermi_level_per_eV_per_atom": 0.16, "unenhanced_sommerfeld_coefficient_mJ_per_K2_per_mol_of_atoms": 0.38, "density_g_per_cm3": 14.3, "volume_Å3_per_atom": 15.77, "magnetic_order": "none", "formation_energy_with_spin_orbit_eV_per_atom": -0.298, "band_gap_with_spin_orbit_eV": 0.0, "states_at_fermi_level_with_spin_orbit_per_eV_per_atom": 0.17, "dimensions_of_bonding": 3, "is_polar": false, "nearest_neighbours_Å": {"Pd–Au": 2.7, "Pd–Ga": 2.7}, "neighbours": {"Pd": "6 Au (2 at 2.70, 2 at 2.82 and 2 at 2.83 Å), 2 Ga at 2.70 Å and 4 Pd at 2.95 Å [cuboctahedron]", "Au1": "8 Pd at 2.70 Å and 4 Ga at 2.95 Å [cuboctahedron]", "Au2": "8 Pd (4 at 2.82 and 4 at 2.83 Å) and 4 Au at 2.95 Å [cuboctahedron]", "Ga": "8 Pd at 2.70 Å and 4 Au at 2.95 Å [cuboctahedron]"}, "lowest_mixture_of_other_formulas": [{"formula": "Pd4Au7", "space_group": "P-1", "share_of_atoms": 0.458, "formation_energy_eV_per_atom": -0.107, "structure_is_by_analogy": true}, {"formula": "Pd2Ga", "space_group": "Pnma", "share_of_atoms": 0.375, "formation_energy_eV_per_atom": -0.645, "structure_is_from": "the Materials Project"}, {"formula": "PdAu", "space_group": "I4_1/amd", "share_of_atoms": 0.167, "formation_energy_eV_per_atom": -0.111, "structure_is_from": "our own calculations"}], "energy_above_that_mixture_meV_per_atom": 15}, "structure": {"cell": {"a": 4.171, "c": 14.504}, "sites": [["Pd", "8g", 0, 0.5, 0.1184], ["Au", "2a", 0, 0, 0], ["Au", "4e", 0, 0, 0.2492], ["Ga", "2b", 0, 0, 0.5]], "relaxed_in": "r²SCAN", "before_relaxation": {"source": "a calculated one from the Alexandria database", "space_group": "I4/mmm", "cell": {"a": 4.211, "c": 14.653}, "sites": [["Pd", "8g", 0, 0.5, 0.1188], ["Au", "2a", 0, 0, 0], ["Au", "4e", 0, 0, 0.2494], ["Ga", "2b", 0, 0, 0.5]]}}, "notes_on_the_results": {"notes": ["The relaxed crystal is itself among the listed phases, one from Alexandria.", "No lower state came from starting with parallel spins.", "Its electrons could fill whole bands, but these overlap the next by at least 0.94 eV."]}, "run_times": {"relaxation_and_ground_state": ["The learned potential PET-MAD, first guess at the structure, which DFT may not use (8 atoms): 11 s on 4 vCPUs (Intel Xeon).", "r²SCAN single point, 5 runs (8 atoms): from 4 s (64 k-points, spin-polarised) to 9 s (800 k-points) on 4 vCPUs (AMD EPYC), summing to 32 s.", "r²SCAN relaxation (8 atoms, 400 k-points, 6 steps): 16 s on 4 vCPUs (AMD EPYC).", "r²SCAN single point with band energies (8 atoms, 400 k-points, bands at 172 k-points): 22 s on 4 vCPUs (AMD EPYC).", "r²SCAN single point with density of states (8 atoms, 147 k-points, 1,176-point k-mesh for the density of states): 8 s on 4 vCPUs (AMD EPYC).", "r²SCAN+SOC single point with density of states (8 atoms, 147 k-points, 1,176-point k-mesh for the density of states): 18 s on 16 vCPUs (AMD EPYC).", "Together these used 11 vCPU-minutes."]}}